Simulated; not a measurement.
{"formula": "Ba4CrTa3O12", "space_group": "Im-3m", "property": "optical response and colour of a metal", "method": {"name": "r²SCAN+U (U = 1 eV on Cr)", "program": "dft", "known_error": "In our tests on 21 metals, its reflectance near 633 nm missed the measured one by 4 percentage points in the median, but by 19 to 28 in copper, TiN and AuAl₂, and in an earlier test by 38 in VN."}, "notes": ["The spectrum is that of independent particles, without local fields or spin–orbit coupling. The free electrons' damping isn't calculated, but taken as 0.1 eV. The transitions between bands are smeared by 0.1 eV, and their lifetimes, which would smooth peaks and dips, are left out.", "A reflectance is a flat surface's at normal incidence, and the colour is that of its mirror reflection in daylight. They and ε are means over polarisations. The film is free-standing and has that mean ε, and the sunlight is AM1.5G. The sphere is far smaller than the wavelength, and a value for a range is a mean over photon energy. The dip is the lowest clear local minimum from 390 to 750 nm, and its place is only rough.", "These are the figures of the magnetic order that is given, and can change much with that order. The plasma energy and colour can be far off if the moments are false.", "The lowest plasmon is taken as the first energy at which ε₁ rises through zero with an ε₂ under 2, or under 5 if that zero is sharp. The strongest peak of energy loss can lie far higher.", "The remaining notes are on the crystal's structure and ground state.", "r²SCAN+U can choose the wrong magnetic order, or give one to a crystal that really has none."], "caution": "The crystal's structure or ground state is in some doubt; see the notes after the results.", "values": {"unscreened_plasma_energy_of_free_electrons_eV": 2.59, "lowest_plasmon_eV": 1.53, "interband_onset_eV": null, "width_of_clear_window_above_plasmon_eV": 2.03, "reflectance_percent": {"450 nm": 10, "550 nm": 8, "633 nm": 4, "650 nm": 3}, "permittivity_at_633_nm": {"ε1": 2.2, "ε2": 0.32}, "dip_in_reflectance": {"wavelength_nm": 710, "reflectance_percent": 2}, "interband_ε2": {"0.5 eV": 5.9, "0.75 eV": 11, "1 eV": 4.2, "1.25 eV": 1.7, "1.5 eV": 0.76, "2 eV": 0.21, "3 eV": 0.17, "5 eV": 2.7}, "colour_CIELAB": {"L*": 33, "a*": -10, "b*": -10, "C*": 14}, "sunlight_absorbed_by_an_opaque_piece_percent": 73, "daylight_through_a_10_nm_film_percent": 96, "absorption_of_a_small_sphere_in_water_um2_per_um3": {"400 to 700 nm": 2.0, "700 to 1350 nm": 24}, "mean_interband_ε2_from_800_to_2500_nm": 5.3}, "structure": {"cell": {"a": 8.132}, "sites": [["Ba", "8c", 0.25, 0.25, 0.25], ["Cr", "2a", 0, 0, 0], ["Ta", "6b", 0, 0.5, 0.5], ["O", "12d", 0.25, 0, 0.5], ["O", "12e", 0.2524, 0, 0]], "relaxed_in": "r²SCAN+U (U = 1 eV on Cr)", "starting_structure": "a calculated one from the Alexandria database"}, "ground_state": {"method": "r²SCAN+U", "program": "dft", "energy_above_hull_meV_per_atom": 65, "magnetic_order": "ferromagnetic"}, "notes_on_the_results": {"notes": ["With the transitions between bands, the lowest plasmon lies at 1.53 eV, where the mean ε₁ rises through zero and ε₂, with the free electrons' part, is 0.87.", "Up to 8 eV, the mean ε₂ of the transitions between bands has local peaks of 13 at 0.7 eV, 0.76 at 2.6 eV, 3.0 at 3.8 eV and 6.8 at 6.2 eV. It is already over 1 at 0.3 eV, the lowest energy that is looked at, so no onset is given. But it falls under 1 higher up. Counting only energies below 5 eV, it stays there longest from 1.42 eV, and that stretch ends at 3.56 eV. It stays under 1 from the plasmon up to 3.56 eV, which is a clear window of 2.03 eV.", "Between 0.5 and 5 eV, a small sphere of it in water absorbs with its most prominent peak at 1.23 eV, where its cross-section for each volume is 55 μm² per μm³ and ε is −2.9 + 2.2i. The sphere's plasmon needs ε₁ near −3.5 and a small ε₂.", "The remaining notes are on the crystal's structure and ground state.", "The lowest calculated mixture of competing phases rests on the fitted energy of Cr, with which that metal's compounds are usually off by 0.1 eV for each of its atoms, and seldom by over 0.3. Alloys and other metal-rich compounds of Cr are left out in r²SCAN+U, and one of them might lower the mixture.", "The ground state's Fermi level lies about 1.0 eV above a gap of about 2.1 eV, with 2 electrons between them for every 20 atoms.", "The crystal comes out as a metal with its U, which suits insulators: a U favours moments, and an order of charges or orbitals that would open a gap can be missed."]}, "run_times": {"this_property": ["r²SCAN+U single point with independent-particle optics (20 atoms, 7×7×7 k-mesh, 207 bands, k·p interpolation between the k-points, spin-polarised): 70 s on 16 vCPUs (Intel Xeon)."]}}